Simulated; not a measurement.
{"material": "AlN with Y on 8.33% of the cation sites, as a (0001) film at +2% biaxial strain", "series": ["AlN with 4 X on cation sites, in a cell of 48 formula units, as a film at +2% strain: the element X changes", "AlN with 4 Y on cation sites, in a cell of 48 formula units, as a film: the strain changes", "Wurtzites with 4 Y on cation sites, in a cell of 48 formula units, as a film at +2% strain: the host changes", "AlN with n Y on cation sites, in a cell of 48 formula units, as a film at +2% strain: the number n changes"], "method": "Plane-wave PAW DFT in our DFT code, with static nuclei, in a neutral periodic cell of 48 formula units, Al44Y4N48. Structures were searched with the learned potential PET-MAD, which also proposed the steps, and relaxed on r²SCAN+rVV10's forces at the k-point (¼, ¼, ¼). Values in r²SCAN, PBEsol and LDA are each relaxed again in that functional, on its own lattice, and HSE06's are single points on the r²SCAN+rVV10 structures. Energies, gaps and charges are taken on four k-points that include Γ, after a search for lower electronic states, which also tries spin in the main method, and in the others if the gap is narrow. A gap is between the last filled and the first empty level there, a defect's included. The smooth cutoff is centred at 570 eV, or 510 eV in HSE06. The film is a bulk cell with no surfaces, whose plane is held at this strain from the same composition's stress-free wurtzite phase (positive is tensile). Its height is free. The cations are in one fixed quasi-random arrangement. Coordinations are Hoppe's effective ones, with their weighted bond lengths. The dopants' and vacancies' sites aren't searched again in the reversed state, so it can differ in energy. Uniform reversal is a climbing elastic band on which the columns of atoms along c are held in step. The atoms are otherwise free. A barrier is its top over the starting state. That top wasn't tested for a second unstable direction, so a lower way may lie beside it. The polarisation is half the charge that a reversal moves along c, by Berry phases. Those phases, and the images' and the reversed state's energies, are at (¼, ¼, ¼). The steepest slope is the field along c at which the band's own path would run downhill throughout. Nothing is relaxed in a field, so it only estimates the intrinsic coercive field. Real films switch by nuclei and moving walls, at lower fields. The free path holds no atoms, and its barrier depends on the cell's size. It was searched with PET-MAD, on which its way between the saddles rests. The other methods have only the saddle that is highest in the main one.", "known_errors": ["The checks against measurements give mean differences, for r²SCAN+rVV10 unless another method is named. Our marks were set beforehand. A value's is in brackets, and changes between compositions or stresses have to be within 50% of their size, with 80% going the right way.", "The polarisation, against the remanent one of AlScN, AlBN, AlYN, AlGdN, GaScN and ZnMgO films: 7% off on 15 values (mark 10%); the changes are 37% off; 6 of 6 go the right way. This met our marks.", "The steepest slope of a uniform reversal's energy against its polarisation, in stress-free cells, against alloy films' coercive fields: 4.0 times as large on 9 values (mark 50%). This missed our marks. In clamped AlScN it's 6 times. Films switch by nuclei and moving walls.", "That slope's relative changes, against those of coercive fields: the changes are 39% off; 12 of 14 go the right way. This met our marks.", "Barriers have no measured values. Other dopants weren't checked, nor the effects of vacancies.", "VASP's r²SCAN+rVV10 differs by 1% on 6 barriers (of 228 meV per formula unit on average).", "In undoped crystals, on 24 barriers (of 409 meV per formula unit on average), the differences from the RPA are 3% for r²SCAN+rVV10, 4% for r²SCAN, 8% for PBEsol, 4% for LDA and 2% for HSE06.", "The free path is searched twice, the second time harder, and the lower sound one is kept. ", "Our DFT code warns that the Berry phases' mesh is coarse, but 2×2×4 k-points changed 7 polarisations by 0.2% at most.", "Another quasi-random arrangement of the dopants changed 12 uniform barriers by 4% on average, and 19 meV per formula unit at most."], "starting_state": {"r²SCAN+rVV10": {"a_A": 3.23, "c_A": 4.947, "c_over_a": 1.532, "mean_u": 0.3912, "least_and_most_buckling_of_a_column_A": [0.36, 0.59], "volume_per_cation_site_A3": 22.34, "by_element": {"Al": {"coordination": 4.0, "bond_A": 1.917, "bader_charge_e": 2.49}, "Y": {"coordination": 4.2, "bond_A": 2.219, "bader_charge_e": 1.99}, "N": {"coordination": 3.8, "bond_A": 1.925, "bader_charge_e": -2.45}}, "mean_stress_in_the_plane_GPa": 7.8}, "gap_eV": {"r²SCAN+rVV10": 4.04, "HSE06": 4.78}}, "uniform_reversal": {"by the layered hexagonal structure": {"motion": "Each buckled layer flattens, and buckles the other way.", "barrier_meV_per_formula_unit": {"r²SCAN+rVV10": 270.4, "r²SCAN": 277.2, "PBEsol": 232.3, "LDA": 234.8, "HSE06": 266.0}, "polarisation_uC_per_cm2": {"r²SCAN+rVV10": 116.9, "r²SCAN": 117.0, "PBEsol": 115.2, "LDA": 116.8}, "steepest_slope_as_a_field_there_and_back_MV_per_cm": {"r²SCAN+rVV10": [27.2, 27.1], "r²SCAN": [27.7, 27.6], "PBEsol": [23.8, 23.8], "LDA": [24.5, 24.5]}, "reversed_state's_energy_meV_per_formula_unit": {"r²SCAN+rVV10": 0.5, "r²SCAN": 0.5, "PBEsol": 0.4, "LDA": 0.4}, "r²SCAN+rVV10": {"anions'_mean_travel_against_the_cations_A": 1.076, "effective_charge_of_an_anion_over_that_travel_e": -3.03, "images": {"charge_switched_uC_per_cm2": [0.0, 8.0, 19.1, 34.9, 56.0, 83.0, 116.8, 150.5, 177.4, 198.5, 214.3, 225.7, 233.7], "energy_meV_per_formula_unit": [0.0, 14.9, 54.4, 113.4, 180.9, 241.9, 270.4, 242.2, 181.8, 115.0, 56.4, 15.5, 0.5], "largest_force_left_eV_per_A": 0.03}}, "top": {"r²SCAN+rVV10": {"a_A": 3.23, "c_A": 4.406, "c_over_a": 1.364, "mean_u": 0.4999, "least_and_most_buckling_of_a_column_A": [-0.01, 0.01], "volume_per_cation_site_A3": 19.9, "by_element": {"Al": {"coordination": 3.8, "bond_A": 1.88, "bader_charge_e": 2.52}, "Y": {"coordination": 4.7, "bond_A": 2.169, "bader_charge_e": 1.94}, "N": {"coordination": 3.7, "bond_A": 1.887, "bader_charge_e": -2.47}}, "mean_stress_in_the_plane_GPa": -17.7}, "gap_eV": {"r²SCAN+rVV10": 3.12, "HSE06": 3.85}}}}, "lowest_free_path_found": {"search": "PET-MAD relaxed 10 paths, towards 1 reversed state. The one that was kept, by its r²SCAN+rVV10 top, began as the route by the layered hexagonal structure, taken by single columns. It has 20 high summits in PET-MAD, of which r²SCAN+rVV10 refined 1.", "barrier_meV_per_formula_unit": {"r²SCAN+rVV10": 65.1, "r²SCAN": 62.2, "PBEsol": 63.2, "LDA": 65.7, "HSE06": 62.3}, "r²SCAN+rVV10": {"barrier_eV_per_cell": 3.12, "barrier_over_the_lowest_uniform_one": 0.24, "columns_at_the_top": {"under a fifth of the way": 8, "on their way": 1, "over four fifths of the way": 15}}, "top": {"r²SCAN+rVV10": {"a_A": 3.23, "c_A": 5.002, "c_over_a": 1.549, "mean_u": 0.5354, "least_and_most_buckling_of_a_column_A": [-0.62, 0.62], "volume_per_cation_site_A3": 22.59, "by_element": {"Al": {"coordination": 3.9, "bond_A": 1.91, "bader_charge_e": 2.49}, "Y": {"coordination": 4.3, "bond_A": 2.227, "bader_charge_e": 2.0}, "N": {"coordination": 3.8, "bond_A": 1.917, "bader_charge_e": -2.45}}, "mean_stress_in_the_plane_GPa": 6.5}, "gap_eV": {"r²SCAN+rVV10": 3.76, "HSE06": 4.46}}}, "changes": {"from": "AlN with Y on 8.33% of the cation sites, as a (0001) film at 0% biaxial strain", "the barrier to uniform reversal by the layered hexagonal structure, in meV per formula unit": {"r²SCAN+rVV10": -137.6, "r²SCAN": -134.9, "PBEsol": -134.2, "LDA": -140.1, "HSE06": -135.5, "methods_agree_on_the_sign": "yes"}, "the barrier on the lowest free path found, in meV per formula unit": {"r²SCAN+rVV10": -9.7, "r²SCAN": -9.0, "PBEsol": -10.6, "LDA": -11.1, "HSE06": -9.4, "methods_agree_on_the_sign": "yes"}, "the polarisation that reverses by the layered hexagonal structure, in μC/cm²": {"r²SCAN+rVV10": -10.0, "r²SCAN": -9.7, "PBEsol": -10.5, "LDA": -10.9, "methods_agree_on_the_sign": "yes"}}, "r²SCAN+rVV10_structure_at_the_top_by_the_layered_hexagonal_structure": {"cell_A": [[9.689, 0.0, 0.0], [0.0, 11.188, 0.0], [0.0, 0.0, 8.812]], "fractional_positions": {"Al": "0.9985 0.0028 0.9731; 0.1644 0.2509 0.9734; 0.0018 0.1675 0.2191; 0.1610 0.4168 0.2119; 0.9928 0.0025 0.4728; 0.1605 0.2515 0.4717; 0.0001 0.1679 0.7263; 0.1590 0.4165 0.7322; 0.9974 0.5001 0.9720; 0.1619 0.7506 0.9713; 0.0034 0.6658 0.2194; 0.1602 0.9150 0.2128; 0.9919 0.4992 0.4736; 0.1575 0.7516 0.4749; 0.0001 0.6641 0.7269; 0.1590 0.9163 0.7329; 0.3302 0.9994 0.9730; 0.5022 0.2428 0.9823; 0.3290 0.1690 0.2117; 0.5027 0.4096 0.2163; 0.5065 0.2442 0.4619; 0.3292 0.1638 0.7341; 0.3299 0.5025 0.9757; 0.4992 0.7529 0.9629; 0.3281 0.6738 0.2096; 0.4997 0.9221 0.2114; 0.5037 0.7539 0.4853; 0.3274 0.6754 0.7353; 0.5038 0.9194 0.7343; 0.6706 0.9992 0.9722; 0.8343 0.2480 0.9741; 0.6709 0.1633 0.2190; 0.8378 0.4095 0.2186; 0.6751 0.9992 0.4736; 0.8344 0.2482 0.4712; 0.6720 0.1593 0.7260; 0.8393 0.4134 0.7270; 0.6726 0.4978 0.9730; 0.8378 0.7526 0.9651; 0.8385 0.9213 0.2199; 0.6769 0.4968 0.4730; 0.8391 0.7532 0.4827; 0.6720 0.6698 0.7260; 0.8371 0.9182 0.7264", "Y": "0.3309 0.9978 0.4726; 0.5020 0.4098 0.7257; 0.3290 0.5050 0.4681; 0.6675 0.6697 0.2236", "N": "0.0005 0.0052 0.2168; 0.1645 0.2515 0.2156; 0.9998 0.1653 0.4751; 0.1428 0.4096 0.4687; 0.9991 0.0036 0.7290; 0.1664 0.2513 0.7294; 0.9997 0.1679 0.9703; 0.1636 0.4169 0.9766; 0.9965 0.5014 0.2171; 0.1633 0.7496 0.2153; 0.9992 0.6619 0.4775; 0.1397 0.9090 0.4706; 0.9984 0.4993 0.7285; 0.1605 0.7531 0.7309; 0.9983 0.6650 0.9689; 0.1624 0.9167 0.9753; 0.3294 0.0018 0.2094; 0.5005 0.2422 0.2160; 0.3314 0.1888 0.4709; 0.5215 0.4067 0.4595; 0.3282 0.9963 0.7365; 0.5021 0.2219 0.7267; 0.3305 0.1673 0.9746; 0.4998 0.4135 0.9829; 0.3327 0.5029 0.2085; 0.4801 0.7633 0.2168; 0.3312 0.6947 0.4764; 0.5238 0.9117 0.4774; 0.3127 0.5114 0.7352; 0.5005 0.7511 0.7312; 0.3316 0.6708 0.9696; 0.5012 0.9201 0.9679; 0.6692 0.9976 0.2160; 0.8365 0.2458 0.2232; 0.6710 0.1623 0.4675; 0.8351 0.4123 0.4727; 0.6723 0.9969 0.7300; 0.8324 0.2483 0.7220; 0.6708 0.1649 0.9774; 0.8364 0.4119 0.9727; 0.6712 0.4807 0.2151; 0.8562 0.7621 0.2256; 0.6688 0.6648 0.4866; 0.8348 0.9176 0.4753; 0.6883 0.5076 0.7298; 0.8382 0.7536 0.7219; 0.6692 0.6687 0.9621; 0.8358 0.9168 0.9712"}}, "run_times": ["one route's r²SCAN+rVV10 relaxations and elastic bands in our DFT code, with starts and steps from PET-MAD (96 atoms): 500 s on 8 vCPUs (AMD EPYC 9755).", "a search for paths with PET-MAD, and its r²SCAN+rVV10 saddles in our DFT code, 2 runs (96 atoms): 2,732 to 4,925 s each on 16 vCPUs (AMD EPYC 9755, Intel Xeon 6975P-C).", "r²SCAN+rVV10 single points in our DFT code, with a search for lower electronic states and Bader charges (96 atoms): 337 s on 8 vCPUs (AMD EPYC 9755).", "the phases, bands and saddle relaxed again in r²SCAN, in our DFT code, with steps from PET-MAD (96 atoms): 365 s on 8 vCPUs (AMD EPYC 9755).", "r²SCAN single points in our DFT code, with a search for lower electronic states (96 atoms): 157 s on 8 vCPUs (AMD EPYC 9755).", "the phases, bands and saddle relaxed again in PBEsol, in our DFT code, with steps from PET-MAD (96 atoms): 286 s on 8 vCPUs (AMD EPYC 9755).", "PBEsol single points in our DFT code, with a search for lower electronic states (96 atoms): 32 s on 8 vCPUs (AMD EPYC 9755).", "the phases, bands and saddle relaxed again in LDA, in our DFT code, with steps from PET-MAD (96 atoms): 222 s on 8 vCPUs (AMD EPYC 9755).", "LDA single points in our DFT code, with a search for lower electronic states (96 atoms): 42 s on 8 vCPUs (AMD EPYC 9755).", "HSE06 single points in our DFT code, with a search for lower electronic states (96 atoms): 23 s on one H100.", "r²SCAN+rVV10 single points in our DFT code, with a search for lower electronic states and Berry phases (96 atoms): 357 s on 8 vCPUs (AMD EPYC 9755).", "r²SCAN single points in our DFT code, with a search for lower electronic states and Berry phases (96 atoms): 471 s on 8 vCPUs (Intel Xeon 6975P-C).", "PBEsol single points in our DFT code, with a search for lower electronic states and Berry phases (96 atoms): 76 s on 8 vCPUs (AMD EPYC 9755).", "LDA single points in our DFT code, with a search for lower electronic states and Berry phases (96 atoms): 89 s on 8 vCPUs (AMD EPYC 9755)."]}